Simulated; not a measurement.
{"series": "The resistivity of foreign atoms on the Al site 8f of Al6Re", "what_changes": "the foreign element", "about": "These values are gathered from the members' own records, and the series may have further members that aren't given here. A pair of members is compared in the methods that have both. The methods disagree on it if two put it in opposite orders, each by more than any stated margin, and it's otherwise too close to tell if one is within that margin. Signs are counted likewise. A percentage is null where the mean size is within the margin. Agreement between methods doesn't show that they're right.", "quantities": [{"quantity": "the added resistivity in the dilute limit, in µΩ·cm per at.%, as a mean over directions", "methods_and_checks": ["The cold residual resistivity of a lone relaxed defect, by plane-wave PAW DFT, with no spin–orbit coupling. This method passed its lab check on elemental metals. The main method differed from the measured residual resistivities of 67 solutes and vacancies, in 12 elemental metals, by 30% on average, where our limit for passing is 35%. The 6 vacancies were off by a factor of 1.6 on average (5 too high), and the 12 solutes in cobalt by a factor of 1.6 on average (11 too low). The worst was a magnetic solute, too low by a factor of 4.9 in r²SCAN, but within a quarter in three other functionals. The main method differed from 6 less certain values, among them Ru's only two, by a factor of 2.3 on average. We found no measurement for Rh, Ir or a compound."], "members": [{"member": "C bound to a vacancy on the Al site 8f", "note": "Defects add very much in this crystal, as they do in semimetals. The value is only the slope at vanishing concentration, with the pure, cold crystal's Fermi level. A whole at.% would shift and blur the bands, and may add far less, as it may at room temperature.", "r²SCAN": 113.0, "PBEsol": 117.0, "RPBE": 122.0, "LAK": 114.0}, {"member": "N in a hole 2.3 Å from a vacancy on the Al site 8f", "note": "Defects add very much in this crystal, as they do in semimetals. The value is only the slope at vanishing concentration, with the pure, cold crystal's Fermi level. A whole at.% would shift and blur the bands, and may add far less, as it may at room temperature. In r²SCAN it's only metastable, since the same atoms are 0.39 eV lower as a pair: N in another hole 3.0 Å from a vacancy on the Al site 8f.", "r²SCAN": 90.7, "PBEsol": 91.6, "RPBE": 93.6, "LAK": 92.3}, {"member": "O beside a vacancy on the Al site 8f", "note": "Defects add very much in this crystal, as they do in semimetals. The value is only the slope at vanishing concentration, with the pure, cold crystal's Fermi level. A whole at.% would shift and blur the bands, and may add far less, as it may at room temperature. In r²SCAN it's only metastable, since the same atoms are 0.10 eV lower as a pair: O in a hole 3.1 Å from a vacancy on the Al site 8f.", "r²SCAN": 65.8, "PBEsol": 65.7, "RPBE": 67.5, "LAK": 67.1}, {"member": "Cl bound to a vacancy on the Al site 8f", "note": "Defects add very much in this crystal, as they do in semimetals. The value is only the slope at vanishing concentration, with the pure, cold crystal's Fermi level. A whole at.% would shift and blur the bands, and may add far less, as it may at room temperature. In r²SCAN it's only metastable, since the same atoms are 0.46 eV lower as a pair: Cl near the Al site 8f, with its atom gone and one or more others displaced.", "r²SCAN": 84.3, "PBEsol": 85.5, "RPBE": 89.1, "LAK": 85.7}], "agreement": {"margin": 0.1, "all methods": {"on_each_member's_sign": {"agree": 4, "disagree": 0}, "on_each_pair's_order": {"agree": 6, "disagree": 0}}, "PBEsol against r²SCAN": {"on_each_member's_sign": {"agree": 4, "disagree": 0}, "on_each_pair's_order": {"agree": 6, "disagree": 0}, "mean_difference": 1.5, "mean_absolute_difference_as_percent_of_the_mean_size": 1.8, "mean_absolute_difference_in_changes_between_members_as_percent_of_their_mean_size": 8.5}, "RPBE against r²SCAN": {"on_each_member's_sign": {"agree": 4, "disagree": 0}, "on_each_pair's_order": {"agree": 6, "disagree": 0}, "mean_difference": 4.6, "mean_absolute_difference_as_percent_of_the_mean_size": 5.2, "mean_absolute_difference_in_changes_between_members_as_percent_of_their_mean_size": 16.1}, "LAK against r²SCAN": {"on_each_member's_sign": {"agree": 4, "disagree": 0}, "on_each_pair's_order": {"agree": 6, "disagree": 0}, "mean_difference": 1.32, "mean_absolute_difference_as_percent_of_the_mean_size": 1.5, "mean_absolute_difference_in_changes_between_members_as_percent_of_their_mean_size": 1.3}}}]}